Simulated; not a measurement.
{"formula": "Ti6SnSb", "space_group": "Amm2", "property": "Bader charges", "method": {"name": "r²SCAN, with Bader's analysis of the density", "program": "our DFT code", "known_error": "In our tests on over 100 crystals, our DFT code's and VASP's mean charges of an element differed by 0.01 e in the median, and by about 0.3 e at most, in perchlorates, where our DFT code's match a calculation with all the electrons."}, "notes": ["Sites are numbered by element in the order of the structure's list, and are given only where an element's atoms differ by 0.05 e or more.", "A Bader charge is not an oxidation state: in a salt it's usually smaller, and in an alloy it also counts how the atoms share the space.", "Our own script averages the atoms' charges, and gives any maximum of the density on a bond between two like atoms of a non-metal or metalloid to those atoms.", "Electrons between the atoms, as in an electride, count as an atom's unless the density has a maximum there.", "The values leave out spin–orbit coupling.", "The remaining notes are on the crystal's structure and ground state.", "r²SCAN can give a metal moments that are too large, or that the real one lacks, and can choose the wrong order."], "caution": "The crystal's structure or ground state is in some doubt; see the notes after the results.", "values": {"mean_charges_e": {"Ti": 0.58, "Sn": -1.71, "Sb": -1.76}, "charges_of_unlike_sites_e": {"Ti1": 0.68, "Ti2": 0.68, "Ti3": 0.54, "Ti4": 0.52}, "mean_basin_volumes_Å3": {"Ti": 14.3, "Sn": 28.3, "Sb": 28.9}}, "structure": {"cell": {"a": 4.729, "b": 6.215, "c": 9.719}, "sites": [["Ti", "2a", 0, 0, 0], ["Ti", "2b", 0.5, 0, 0.2589], ["Ti", "4d", 0, 0.232, 0.7229], ["Ti", "4e", 0.5, 0.2341, 0.5369], ["Sn", "2a", 0, 0, 0.4591], ["Sb", "2b", 0.5, 0, 0.7993]], "relaxed_in": "r²SCAN", "starting_structure": "a calculated one from the Alexandria database"}, "ground_state": {"method": "r²SCAN", "program": "our DFT code", "energy_above_hull_meV_per_atom": 10, "magnetic_order": "antiferromagnetic"}, "notes_on_the_results": {"notes": ["The remaining notes are on the crystal's structure and ground state.", "Another structure of this formula, one from OQMD in space group Pm-3, lies 6 meV per atom below the crystal."]}, "run_times": {"this_property": ["Our DFT code, r²SCAN single point with Bader charges (16 atoms, 320 k-points, spin-polarised): 1.9 min on 16 vCPUs (AMD EPYC)."]}}